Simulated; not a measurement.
{"formula": "DyCu3Fe4O12", "space_group": "Im-3", "property": "magnetic ordering temperature, exchange couplings and magnons", "method": {"name": "r²SCAN linear response, with a classical Monte Carlo", "program": "Our DFT code and UppASD 6.0.2"}, "notes": ["The spins are turned slightly, with all the electrons free to relax, and the energy is mapped on E = −Σ J e·e over pairs of unit vectors, so a positive J favours parallel spins.", "The magnons are from linear spin-wave theory without anisotropy.", "The response leaves out the U with which the crystal was relaxed.", "The Curie–Weiss temperature is much rougher than an ordering temperature, and can have the wrong sign where couplings compete.", "A coupling's neighbours are the number of such pairs that an atom of its first site has, on average.", "With the same couplings, quantum spins S would have mean-field and Curie–Weiss temperatures (S + 1)/S times as large as these classical ones.", "The remaining notes are on the crystal's structure and ground state.", "The measured crystal that matches it was made under high pressure, and may be only metastable at normal pressure.", "Dy is calculated as trivalent, with its 4f electrons held in the core, so their moment and levels are left out. Its PAW file is pslibrary's, regenerated with an added f projector that was set by agreement with VASP.", "In our tests on oxides, the gap in r²SCAN with a U missed measured ones by 0.5 eV on average, and was about as often too wide as too narrow.", "r²SCAN+U can choose the wrong magnetic order, or give one to a crystal that really has none."], "values": {"neel_temperature_without_4f_moments_K": 576, "mean_field_temperature_without_4f_moments_K": 798, "curie_weiss_temperature_without_4f_moments_K": -818, "model_keeps_the_order": true, "magnon_bandwidth_meV": 94, "fastest_magnon_speed_km_per_s": 29, "mean_spins_with_what_they_induce_μB": {"Fe": 4.68}, "chief_couplings": [{"pair": "Fe–Fe", "distance_Å": 3.68, "neighbours": 6, "spins": "opposed", "J_meV": -34.2}, {"pair": "Fe–Fe", "distance_Å": 5.21, "neighbours": 6, "spins": "parallel", "J_meV": -1.8}, {"pair": "Fe–Fe", "distance_Å": 5.21, "neighbours": 6, "spins": "parallel", "J_meV": 1.0}, {"pair": "Fe–Fe", "distance_Å": 7.36, "neighbours": 6, "spins": "parallel", "J_meV": 1.2}]}, "structure": {"cell": {"a": 7.364}, "sites": [["Dy", "2a", 0, 0, 0], ["Cu", "6b", 0, 0.5, 0.5], ["Fe", "8c", 0.25, 0.25, 0.25], ["O", "24g", 0, 0.1651, 0.3073]], "relaxed_in": "r²SCAN+U (U = 3 eV on Cu and 2.5 eV on Fe)", "starting_structure": "a measured one from the Crystallography Open Database"}, "ground_state": {"method": "r²SCAN+U", "program": "our DFT code", "energy_above_hull_meV_per_atom": 46, "magnetic_order_without_4f_moments": "antiferromagnetic"}, "notes_on_the_results": {"notes": ["In this calculation it is an insulator. The 4f spins of Dy are left out, since those electrons are held in the core. So these results are for the other spins alone. In the real crystal the 4f spins couple to those, which can change the order, its temperature and its magnons, most where the other spins' own couplings are weak.", "All of one atom's couplings add up to: Fe +206 meV. In such a sum each counts as positive where it favours this order. The model fades them out between 7 and 14 Å, and each sum is of the faded ones, though the chief couplings are given whole. In the model, parallel spins lie 209 meV per spin above this order, with the structure held.", "In the model this order is stable against every small turn, so no spiral, canting or other order lies lower.", "The response is on a k-mesh of 125 points, with a smearing of 0.05 eV.", "For Cr, Mn, Fe and Ni, r²SCAN's couplings are usually too strong (judging by Alaei et al., arXiv:2504.15764). Classical spins order too low, which partly hides that in the temperature."]}, "run_times": {"this_property": ["Our DFT code, r²SCAN single point (40 atoms, 54 k-points, spin-polarised, light settings): 19 s on 16 vCPUs (AMD EPYC).", "Our DFT code, r²SCAN single point with exchange couplings (40 atoms, 5×5×5 k-mesh, spin-polarised): 12 min on 16 vCPUs (Intel Xeon).", "UppASD, classical Heisenberg Monte Carlo temperature scan with the model's ground state and spin waves (8 spins and 1,000 couplings per cell, supercells of some thousands of spins): 2.1 min on 2 vCPUs (AMD EPYC).", "Together these used 3.5 vCPU-hours."]}}